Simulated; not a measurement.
{"formula": "YScGe", "space_group": "P-62m", "property": "Bader charges", "method": {"name": "r²SCAN, with Bader's analysis of the density", "program": "our DFT code", "known_error": "In our tests on over 100 crystals, our DFT code's and VASP's mean charges of an element differed by 0.01 e in the median, and by about 0.3 e at most, in perchlorates, where our DFT code's match a calculation with all the electrons."}, "notes": ["Sites are numbered by element in the order of the structure's list, and are given only where an element's atoms differ by 0.05 e or more.", "A Bader charge is not an oxidation state: in a salt it's usually smaller, and in an alloy it also counts how the atoms share the space.", "Our own script averages the atoms' charges, and gives any maximum of the density on a bond between two like atoms of a non-metal or metalloid to those atoms.", "Electrons between the atoms, as in an electride, count as an atom's unless the density has a maximum there.", "The remaining notes are on the crystal's structure and ground state.", "r²SCAN can give a metal moments that are too large, or that the real one lacks, and can choose the wrong order."], "structure": {"cell": {"a": 7.568, "c": 4.19}, "sites": [["Y", "3f", 0.4116, 0, 0], ["Sc", "3g", 0.7528, 0, 0.5], ["Ge", "1a", 0, 0, 0], ["Ge", "2d", "1/3", "2/3", 0.5]], "relaxed_in": "r²SCAN", "starting_structure": "a calculated one from the Alexandria database"}, "values": {"mean_charges_e": {"Y": 1.41, "Sc": 1.18, "Ge": -2.59}, "charges_of_unlike_sites_e": {"Ge1": -2.82, "Ge2": -2.48}, "mean_basin_volumes_Å3": {"Y": 18.5, "Sc": 14.7, "Ge": 36.1}}, "ground_state": {"method": "r²SCAN", "program": "our DFT code", "energy_above_hull_meV_per_atom": 0, "magnetic_order": "ferromagnetic"}, "run_times": {"this_property": ["Our DFT code, r²SCAN single point with Bader charges (9 atoms, 588 k-points, spin-polarised): 2.1 min on 4 vCPUs (AMD EPYC)."]}}